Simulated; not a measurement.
{"formula": "LaNi2BiAs", "space_group": "P4/nmm", "property": "orbital make-up of the electronic states", "method": {"name": "r²SCAN, with Löwdin's projections of the states", "program": "our DFT code", "known_error": "In our tests on 61 crystals, our DFT code and VASP agreed within 0.05 eV on a centre and 1 point on a share nine times in ten, but another choice of orbitals often changes a share by 10 to 60% of itself, and typically moves a centre by 0.1 eV, or by 0.3 for an early metal's d and 0.7 for a metal's p."}, "notes": ["Our DFT code projects the states on free atoms' orbitals, made orthogonal by Löwdin's method, and our own script averages over energy, so counts and shares are approximate.", "A shell's centre is the mean energy of the middle 80% of its filled states, over all its element's atoms, and its marks are the means around their 10% and 90% points. Its count includes its share of the bonds, so a formally empty shell has one too.", "Energies are from the Fermi level, and states are counted down to −12 eV, or −17 for La 5d, Bi 6s, Bi 6p, As 4s and As 4p. A shell may have gaps between its marks, so its centre is a mean and needn't be a level. Weight in a distant band can pull a mark far out, and the centre too.", "Densities of states are of both spins, and are converged to about 5%, except beside narrow peaks and in dips. Those at the Fermi level are averaged over about 0.1 eV, so beside a steep edge they take in its tail.", "The rest of the states lies in shells that aren't named, such as most elements' outer s, or in no orbital, as between the atoms. Most metals' empty p shells aren't projected on, so their neighbours' counts and shares take in part of that weight.", "The d shell of La is wide enough to take in part of the neighbours' states, so its weight in the filled states and at the Fermi level can be too high.", "The f shell of La is empty in the free atom, so its count is mixed in from other states, and its weight in the filled states and at the Fermi level depends much on the projection.", "These states are calculated without spin–orbit coupling, which would split Bi 6p."], "structure": {"origin_choice": 2, "cell": {"a": 4.464, "c": 9.814}, "sites": [["La", "2c", 0.25, 0.25, 0.2664], ["Ni", "2a", 0.75, 0.25, 0], ["Ni", "2c", 0.25, 0.25, 0.5925], ["Bi", "2c", 0.25, 0.25, 0.8641], ["As", "2b", 0.75, 0.25, 0.5]], "relaxed_in": "r²SCAN", "starting_structure": "a calculated one, made by putting other elements into a structure from the Materials Project or the Crystallography Open Database and relaxing it with the learned potential PET-OMat"}, "values": {"filled_shells": {"La 5d": {"electrons_per_atom": 2.3, "centre_eV": -2.91, "lower_mark_eV": null, "upper_mark_eV": -0.5}, "La 4f": {"electrons_per_atom": 0.2, "centre_eV": -1.85, "lower_mark_eV": -5.1, "upper_mark_eV": -0.3}, "Ni 3d": {"electrons_per_atom": 8.9, "centre_eV": -1.87, "lower_mark_eV": -3.5, "upper_mark_eV": -0.8}, "Bi 6s": {"electrons_per_atom": 1.6, "centre_eV": -11.59, "lower_mark_eV": -12.1, "upper_mark_eV": -9.1}, "Bi 6p": {"electrons_per_atom": 3.6, "centre_eV": -3.49, "lower_mark_eV": -5.1, "upper_mark_eV": -1.2}, "As 4s": {"electrons_per_atom": 1.6, "centre_eV": -11.54, "lower_mark_eV": -12.8, "upper_mark_eV": -6.5}, "As 4p": {"electrons_per_atom": 3.6, "centre_eV": -3.94, "lower_mark_eV": -6.2, "upper_mark_eV": -1.2}}, "states_at_the_fermi_level_per_eV_per_atom": 0.39, "mean_states_per_eV_per_atom_in_ranges_from_the_fermi_level": {"−1.5 to 0 eV": 1.07, "−0.3 to 0 eV": 0.5, "0 to 0.3 eV": 0.39, "0 to 1.5 eV": 0.39}, "shares_at_the_fermi_level_percent": {"Ni 3d": 49, "Bi 6p": 16, "La 5d": 15, "As 4p": 9, "La 4f": 4, "As 4s": 1, "Bi 6s": 1, "the rest": 5}, "states_at_the_fermi_level_per_eV_per_atom_of_its_element": {"La 5d": 0.29, "La 4f": 0.084, "Ni 3d": 0.48, "Bi 6s": 0.02, "Bi 6p": 0.31, "As 4s": 0.027, "As 4p": 0.18}}, "ground_state": {"method": "r²SCAN", "program": "our DFT code", "energy_above_hull_meV_per_atom": 62, "magnetic_order": "none"}, "notes_on_the_results": {"notes": ["Part of La 5d lies far down, among the s bands, which pull its lower mark down to −9.2 eV, so that isn't given as a value.", "Within 1.5 eV of the Fermi level the density of states, per eV and atom and averaged over about 0.1 eV, is highest (2.69) at −1.40 eV. It stays above half of that from −2.18 to −1.18 eV, which reaches beyond those 1.5 eV. Within 1.5 eV of the Fermi level it is lowest (0.29) at +0.95 eV."]}, "run_times": {"this_property": ["Our DFT code, r²SCAN single point with density of states (10 atoms, 256 k-points, 1,575-point k-mesh for the density of states): 21 s on 16 vCPUs (AMD EPYC)."]}}